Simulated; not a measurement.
{"formula": "PS2", "space_group": "C2", "property": "relaxed structure and formation energy", "method": {"name": "r²SCAN+rVV10", "program": "dft", "known_error": "On layered crystals in our tests, it missed measured formation enthalpies by 0.08 eV per atom and volumes by 1.9% on average. Its competing phases and elements may have used any of our builds. Put on one zero, their energies agreed within 0.13 meV per atom in nine of ten, but about one magnetic run in fifty ended in another state."}, "notes": ["The hull is built from a list of measured and predicted phases of these elements, in the same method. Most of those were relaxed by a learned potential and then loosely by DFT, which in a few left the potential's cell as it was.", "A label such as P1 counts that element's sites, in the structure's order.", "The gap in r²SCAN+rVV10 is typically 20 to 30% too narrow, by our tests."], "structure": {"cell": {"a": 13.718, "b": 4.229, "c": 11.312, "beta": 122.64}, "sites": [["P", "4c", 0.1393, 0, 0.4524], ["P", "4c", 0.1833, 0.8452, 0.0498], ["S", "4c", 0.0302, 0.1299, 0.9337], ["S", "4c", 0.089, 0.2831, 0.5682], ["S", "4c", 0.1748, 0.6759, 0.8668], ["S", "4c", 0.2047, 0.3332, 0.3662]], "relaxed_in": "r²SCAN+rVV10", "before_relaxation": {"source": "a calculated one from the Alexandria database", "space_group": "C2", "cell": {"a": 13.703, "b": 4.456, "c": 12.494, "beta": 118.62}, "sites": [["P", "4c", 0.1446, 0, 0.4601], ["P", "4c", 0.1798, 0.8724, 0.0403], ["S", "4c", 0.0312, 0.135, 0.9391], ["S", "4c", 0.0843, 0.2619, 0.5614], ["S", "4c", 0.1867, 0.6992, 0.8845], ["S", "4c", 0.212, 0.3276, 0.3845]]}}, "values": {"formation_energy_eV_per_atom": -0.12, "energy_above_hull_meV_per_atom": 98, "cohesive_energy_eV_per_atom": 3.35, "band_gap_eV": 2.02, "gap_is_direct": false, "least_direct_gap_eV": 2.32, "density_g_per_cm3": 2.29, "volume_Å3_per_atom": 23.02, "magnetic_order": "none", "dimensions_of_bonding": 2, "is_polar": true, "nearest_neighbours_Å": {"S–S": 2.07, "P–S": 2.13}, "neighbours": {"P1": "3 S (1 at 2.13, 1 at 2.15 and 1 at 2.16 Å)", "P2": "3 S (1 at 2.13, 1 at 2.15 and 1 at 2.16 Å)", "S1": "1 S at 2.07 Å and 1 P at 2.15 Å (S–S–P 101°)", "S2": "1 S at 2.07 Å and 1 P at 2.15 Å (S–S–P 101°)", "S3": "2 P at 2.13 and 2.16 Å (103° apart)", "S4": "2 P at 2.13 and 2.16 Å (103° apart)"}, "lowest_mixture_of_other_formulas": [{"formula": "P4S9", "space_group": "P2_1/c", "share_of_atoms": 0.542, "formation_energy_eV_per_atom": -0.213, "structure_is_from": "the Materials Project"}, {"formula": "P4S7", "space_group": "P2_1/c", "share_of_atoms": 0.458, "formation_energy_eV_per_atom": -0.223, "structure_is_from": "the Materials Project"}], "energy_above_that_mixture_meV_per_atom": 98}, "notes_on_the_results": {"notes": ["DFT reaches this structure both by itself and after a learned potential has taken the relaxation's first steps. No distortion of lower symmetry was looked for, except any that an order of spins or orbitals brings, so the crystal may be unstable against one.", "Through its 3 S, each P shares corners with 2 P (P–S–P 103°).", "The strongest bonds, judged by their lengths, form layers, and the shortest contact between those is S–S at 3.29 Å.", "The formation energy is relative to black P (measured enthalpies usually start from red P or else from white P, which lies higher) and orthorhombic S₈.", "Another structure of this formula, one built by analogy with a form of AsS₂, in space group P2_1, whose strongest bonds, judged by their lengths, form chains, is level with the crystal, and its volume is about 3% smaller.", "No moments survive from a start with parallel spins.", "The band gap is indirect, from a point near k = (1, 0.25, 0) to the zone-boundary point k = (1, 0, −0.5). The least direct gap lies at the zone-boundary point k = (1, 0, −0.5). Here k is in the reciprocal axes of the conventional cell."]}, "run_times": {"relaxation_and_ground_state": ["The learned potential PET-MAD, first guess at the structure, which DFT may not use (12 atoms): 19 s on 4 vCPUs (AMD EPYC).", "r²SCAN+rVV10 single point, 2 runs (12 atoms, 30 k-points, spin-polarised): 13 to 15 s each on 4 vCPUs (AMD EPYC).", "r²SCAN+rVV10 relaxation, 3 runs (12 atoms): from 8 s (144 k-points, 2 steps) to 12 s (30 k-points, 11 steps) on 16 vCPUs (AMD EPYC), summing to 30 s.", "r²SCAN+rVV10 relaxation, 2 runs (12 atoms, 20 k-points): 15 s (7 steps) and 19 s (8 steps) on 4 vCPUs (AMD EPYC).", "r²SCAN+rVV10 single point with band energies (12 atoms, 36 k-points, bands at 88 k-points): 8 s on 16 vCPUs (AMD EPYC).", "r²SCAN+rVV10 single point with band energies (12 atoms, 36 k-points, bands at 25 k-points): 14 s on 4 vCPUs (AMD EPYC).", "Together these used 16 vCPU-minutes."]}}